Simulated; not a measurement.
{"formula": "ScZnGa", "space_group": "P6_3mc", "property": "Bader charges", "method": {"name": "r²SCAN, with Bader's analysis of the density", "program": "our DFT code", "known_error": "In our tests on over 100 crystals, our DFT code's and VASP's mean charges of an element differed by 0.01 e in the median, and by about 0.3 e at most, in perchlorates, where our DFT code's match a calculation with all the electrons."}, "notes": ["A Bader charge is not an oxidation state: in a salt it's usually smaller, and in an alloy it also counts how the atoms share the space.", "Our own script averages the atoms' charges, and gives any maximum of the density on a bond between two like atoms of a non-metal or metalloid to those atoms.", "Electrons between the atoms, as in an electride, count as an atom's unless the density has a maximum there."], "values": {"mean_charges_e": {"Sc": 1.5, "Zn": -0.6, "Ga": -0.9}, "mean_basin_volumes_Å3": {"Sc": 11.9, "Zn": 18.5, "Ga": 21.8}}, "structure": {"cell": {"a": 4.252, "c": 6.652}, "sites": [["Sc", "2a", 0, 0, 0], ["Zn", "2b", "1/3", "2/3", 0.205], ["Ga", "2b", "1/3", "2/3", 0.7871]], "relaxed_in": "r²SCAN", "starting_structure": "a calculated one, made by putting other elements into a structure from the Materials Project or the Crystallography Open Database and relaxing it with the learned potential PET-OMat"}, "ground_state": {"method": "r²SCAN", "program": "our DFT code", "energy_above_hull_meV_per_atom": 0, "magnetic_order": "none"}, "run_times": {"this_property": ["Our DFT code, r²SCAN single point with Bader charges (6 atoms, 1,152 k-points): 22 s on 4 vCPUs (AMD EPYC)."]}}